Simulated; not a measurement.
{"series": "Mg on C's site in different crystals, at a charge of +4, as a scatterer of heat", "what_changes": "the host, in order of its own conductivity", "about": "These values are gathered from the members' own records, and the series may have further members that aren't given here. A pair of members is compared in the methods that have both. The methods disagree on it if two put it in opposite orders, each by more than any stated margin, and it's otherwise too close to tell if one is within that margin. Signs are counted likewise. A percentage is null where the mean size is within the margin. Agreement between methods doesn't show that they're right.", "quantities": [{"quantity": "the thermal resistivity that 1e20 defects per cm³ add at 300 K, in m K/kW", "methods_and_checks": ["Each value is from VASP's force constants in that method, our T-matrix for one defect, and phono3py's Boltzmann equation, with our own sum over the three lowest branches. HSE06 and PBEsol take part of their force constants from r²SCAN, so the three aren't independent. Scattering by free carriers is left out, and for dopants that give them the measured added resistivity is typically four times r²SCAN's. For other impurities r²SCAN's is typically off by a factor of 1.6, either way. Both missed our pass mark of 1.5. Defects nearly always lower the conductivity, so the tally of signs says little here."], "members": [{"member": "4H-SiC", "note": "It's rough in HSE06 and PBEsol, for a reason that its own record gives. It's at 2a (0, 0, 0.1874). In r²SCAN the guest has moved 1.0 Å off the site of the C that it replaces, so it isn't a plain substitution, and is more like an interstitial beside a vacancy.", "HSE06": 5.29, "PBEsol": 5.52}, {"member": "3C-SiC", "note": "In r²SCAN the guest has moved 1.3 Å off the site of the C that it replaces, so it isn't a plain substitution, and is more like an interstitial beside a vacancy.", "r²SCAN": 4.18, "HSE06": 4.29, "PBEsol": 4.69}], "agreement": {"all methods": {"on_each_member's_sign": {"agree": 2, "disagree": 0}, "on_each_pair's_order": {"agree": 1, "disagree": 0}}, "PBEsol against HSE06": {"on_each_member's_sign": {"agree": 2, "disagree": 0}, "on_each_pair's_order": {"agree": 1, "disagree": 0}, "mean_difference": 0.315, "mean_absolute_difference_as_percent_of_the_mean_size": 6.6, "mean_absolute_difference_in_changes_between_members_as_percent_of_their_mean_size": 17.0}}}, {"quantity": "the fall in the conductivity, as a mean over directions, at 300 K with 1e20 defects per cm³, in per cent", "methods_and_checks": ["Each value is from VASP's force constants in that method, our T-matrix for one defect, and phono3py's Boltzmann equation, with our own sum over the three lowest branches. HSE06 and PBEsol take part of their force constants from r²SCAN, so the three aren't independent. Scattering by free carriers is left out, and for dopants that give them the measured added resistivity is typically four times r²SCAN's. For other impurities r²SCAN's is typically off by a factor of 1.6, either way. Both missed our pass mark of 1.5. Defects nearly always lower the conductivity, so the tally of signs says little here."], "members": [{"member": "4H-SiC", "note": "It's rough in HSE06 and PBEsol, for a reason that its own record gives. It's at 2a (0, 0, 0.1874). In r²SCAN the guest has moved 1.0 Å off the site of the C that it replaces, so it isn't a plain substitution, and is more like an interstitial beside a vacancy.", "HSE06": 70.6, "PBEsol": 69.6}, {"member": "3C-SiC", "note": "In r²SCAN the guest has moved 1.3 Å off the site of the C that it replaces, so it isn't a plain substitution, and is more like an interstitial beside a vacancy.", "r²SCAN": 66.6, "HSE06": 68.9, "PBEsol": 68.5}], "agreement": {"margin": 1.0, "all methods": {"on_each_member's_sign": {"agree": 2, "disagree": 0}, "on_each_pair's_order": {"agree": 1, "disagree": 0}}, "PBEsol against HSE06": {"on_each_member's_sign": {"agree": 2, "disagree": 0}, "on_each_pair's_order": {"agree": 1, "disagree": 0}, "mean_difference": -0.7, "mean_absolute_difference_as_percent_of_the_mean_size": 1.0, "mean_absolute_difference_in_changes_between_members_as_percent_of_their_mean_size": 35.3}}}, {"quantity": "the guest's mean stiffness against being moved alone, as a change in per cent from that of the atom that it replaces", "methods_and_checks": ["Each value is from VASP's force constants in that method, our T-matrix for one defect, and phono3py's Boltzmann equation, with our own sum over the three lowest branches. HSE06 and PBEsol take part of their force constants from r²SCAN, so the three aren't independent. Scattering by free carriers is left out, and for dopants that give them the measured added resistivity is typically four times r²SCAN's. For other impurities r²SCAN's is typically off by a factor of 1.6, either way. Both missed our pass mark of 1.5."], "members": [{"member": "4H-SiC", "note": "It's rough in HSE06 and PBEsol, for a reason that its own record gives. It's at 2a (0, 0, 0.1874). In r²SCAN the guest has moved 1.0 Å off the site of the C that it replaces, so it isn't a plain substitution, and is more like an interstitial beside a vacancy.", "HSE06": -65.0, "PBEsol": -66.0}, {"member": "3C-SiC", "note": "In r²SCAN the guest has moved 1.3 Å off the site of the C that it replaces, so it isn't a plain substitution, and is more like an interstitial beside a vacancy.", "r²SCAN": -41.0, "HSE06": -45.0, "PBEsol": -46.0}], "agreement": {"margin": 2.0, "all methods": {"on_each_member's_sign": {"agree": 2, "disagree": 0}, "on_each_pair's_order": {"agree": 1, "disagree": 0}}, "PBEsol against HSE06": {"on_each_member's_sign": {"agree": 2, "disagree": 0}, "on_each_pair's_order": {"agree": 1, "disagree": 0}, "mean_difference": -1.0, "mean_absolute_difference_as_percent_of_the_mean_size": 1.8, "mean_absolute_difference_in_changes_between_members_as_percent_of_their_mean_size": 0.0}}}]}